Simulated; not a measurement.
{"formula": "HfRu2Al10", "space_group": "Cmcm", "property": "Mössbauer parameters", "of": {"nucleus": "99Ru"}, "method": {"name": "r²SCAN", "program": "dft", "known_error": "In our tests its isomer shifts missed 11 measured ones by 0.06 mm/s on average, of a range of 1.9."}, "notes": ["The parameters are for atoms at rest. Velocities are for the γ ray of 89.4 keV. The coupling is eQVzz, for the excited level's tabulated quadrupole moment Q of +231 mb (Stone, IAEA, INDC(NDS)-0833, 2021).", "The isomer shift is against Ru metal, from the density at the nucleus by a straight line that is fitted to the measured shifts of 11 sites. Four of those are complex ions, which we calculated in salts of our own choice. We haven't compared this nucleus's calculated couplings with measured ones.", "Spin–orbit coupling is left out, which can move the gradients at and beside Hf. In our tests it moved some heavy elements' by next to nothing, and Bi's in Bi₂Se₃ by over half."], "values": {"sites": {"Ru": {"isomer_shift_mm_per_s": -0.32, "quadrupole_coupling_mm_per_s": 0.17, "Vzz_1e21_V_per_m2": 2.14, "asymmetry": 0.49, "Vzz_axis": "at 67° to its shortest bond (to Al)"}}}, "structure": {"cell": {"a": 8.918, "b": 10.069, "c": 8.99}, "sites": [["Hf", "4c", 0, 0.1325, 0.25], ["Ru", "8d", 0.25, 0.25, 0], ["Al", "8e", 0.2246, 0, 0], ["Al", "8f", 0, 0.1459, 0.5984], ["Al", "8f", 0, 0.3736, 0.0461], ["Al", "8g", 0.1514, 0.6313, 0.25], ["Al", "8g", 0.2198, 0.3651, 0.25]], "relaxed_in": "r²SCAN", "starting_structure": "a calculated one from the Alexandria database"}, "ground_state": {"method": "r²SCAN", "program": "dft", "energy_above_hull_meV_per_atom": 30, "magnetic_order": "none"}, "notes_on_the_results": {"notes": ["By Löwdin's projections, Ru's d orbitals hold 7.70 electrons, and dxy + dx²−y² − (dxz + dyz)/2 − dz² is +0.03, with z along the axis of Vzz. These counts move charge from anions to cations, so they compare only between sites with like neighbours, and to about 0.03 electron. A positive imbalance makes Vzz more positive, but uneven p orbitals, which aren't counted, often outweigh it."]}, "run_times": {"this_property": ["r²SCAN single point with electric field gradients, 2 runs (26 atoms): 9 s (128 k-points) and 19 s (256 k-points) on 16 vCPUs (AMD EPYC).", "r²SCAN single point (26 atoms, 240 k-points): 15 s on 16 vCPUs (AMD EPYC).", "Together these used 11 vCPU-minutes."]}}